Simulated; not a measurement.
{"formula": "CaFeAmO4", "space_group": "Cmc2_1", "property": "band gap", "method": {"name": "HSE06, without phonons or spin–orbit coupling", "program": "our DFT code", "known_error": "We have no test on such magnets, and in our tests on four magnetic dioxides of actinides HSE06 missed the measured gap by 0.3 eV on average."}, "notes": ["The least direct gap is taken within one spin.", "With americium this gap may depend on the code: in our one test, of its diiodide, VASP's was 0.4 eV narrower than our DFT code's.", "HSE06's band edges were sought on its k-mesh, at points where the ground state's bands lie at or near their edges, and where its own levels pointed to a narrower gap. So a place that symmetry doesn't fix is usually taken from those bands, and is only rough.", "HSE06 can hold up moments and open a false gap in a compound that is really a metal, as many with one d electron or a mixed valence are.", "Excitations within a partly filled d shell can absorb light far below this gap.", "HSE06 with spin–orbit coupling isn't set up here for magnets.", "Spin–orbit coupling, which is left out, splits a partly filled f shell, and may change this gap markedly.", "Coordinates of k are in the reciprocal axes of the conventional cell.", "The remaining notes are on the crystal's structure and ground state.", "Nearly all the compounds of Am from which the hull is built are copies of like elements' compounds, so a missing competing phase is likelier than usual.", "A partly filled 5f shell has several states in r²SCAN, and a calculation can end in one that is up to 0.1 eV per atom above the lowest, with another gap and another ranking of the magnetic orders. In our tests against measurement, r²SCAN bound trivalent americium too weakly, by about 0.8 eV for each Am atom, and tetravalent by 0.4. So it can make americium divalent where it really isn't.", "The ground state's moments on americium are the spins alone, without the orbital moments that spin–orbit coupling brings. In trivalent americium, the usual kind, the orbital moment cancels the spin, so americium may really have no moment.", "r²SCAN puts the filled 5f levels of americium too high and the empty ones too low, so the real gap may be much wider than r²SCAN's, as it was by 1.5 to 2 eV in our tests of three dioxides.", "The ground state's two gaps alone don't show whether spin–orbit coupling has inverted the bands.", "r²SCAN+U can choose the wrong magnetic order, or give one to a crystal that really has none."], "caution": "Some of these results are doubtful; see the notes after them.", "structure": {"cell": {"a": 5.408, "b": 11.859, "c": 5.594}, "sites": [["Ca", "4a", 0, 0.1043, 0], ["Fe", "4a", 0, 0.2459, 0.4806], ["Am", "4a", 0, 0.3884, 0.9617], ["O", "4a", 0, 0.0795, 0.4144], ["O", "4a", 0, 0.4251, 0.5569], ["O", "8b", 0.2486, 0.2285, 0.7352]], "relaxed_in": "r²SCAN+U (U = 2.5 eV on Fe)", "starting_structure": "a guess, made by putting other elements into another crystal's structure, with its cell estimated from like compounds, by learned potentials and a fit to DFT's volumes"}, "values": {"band_gap_eV": 2.8, "gap_type": "indirect, but nearly direct", "valence_top_at": "near k = (0.33, 1, 0)", "conduction_bottom_at": "Γ", "least_direct_gap_eV": 2.82, "least_direct_gap_at": "Γ", "band_gap_with_spin_orbit_eV": null, "sizes_of_the_largest_moments_within_atomic_spheres_μB": {"Am": 5.34, "Fe": 3.93, "O": 0.13}}, "ground_state": {"method": "r²SCAN+U", "program": "our DFT code", "energy_above_hull_meV_per_atom": 76, "band_gap_eV": 0.26, "band_gap_with_spin_orbit_eV": 0.07, "magnetic_order": "ferrimagnetic", "kind_of_order_is_decided_in_this_method": false}, "notes_on_the_results": {"notes": ["Both edges belong to the majority spin.", "HSE06's state is the lower of two that were found with the d or f orbitals filled differently, by 1 meV per atom.", "The remaining notes are on the crystal's structure and ground state.", "The lowest calculated mixture of competing phases rests on the fitted energy of Fe, with which that metal's compounds are usually off by 0.1 eV for each of its atoms, and seldom by over 0.3. Alloys and other metal-rich compounds of Fe are left out in r²SCAN+U, and one of them might lower the mixture.", "The magnetic order is undecided, since the lowest states are too close to rank with confidence.", "The gap depends on the order: in r²SCAN+U and on the same k-points, another state, with opposed spins and no net moment, has a gap that is 0.20 eV wider."]}, "run_times": {"this_property": ["Our DFT code, HSE06 single point with band energies, 3 runs (14 atoms, 36 k-points, spin-polarised): from 3.1 min to 9.9 min (both of those: bands at 4 k-points) on 16 vCPUs (Intel Xeon), summing to 17 min.", "Our DFT code, PBEsol+U single point, 2 runs (14 atoms, 18 k-points, spin-polarised): 20 to 41 s each on 4 vCPUs (Intel Xeon).", "Our DFT code, PBEsol+U search for the lowest filling of the orbitals (14 atoms, 18 k-points, spin-polarised, light settings): 1.8 min on 4 vCPUs (Intel Xeon).", "Together these used 4.8 vCPU-hours."]}}